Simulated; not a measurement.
{"subject": "Segregation of Cl in place of Si to the Σ9 (221)[1-10] symmetric tilt boundary of CoSi2 (fluorite)", "series": ["Guests in place of Si at the Σ9 (221)[1-10] symmetric tilt boundary of CoSi2 (fluorite), in which the guest changes", "Cl in place of Si at the grain boundaries of CoSi2 (fluorite), in which the boundary changes"], "method": "Plane-wave PAW r²SCAN, at a cutoff of 510 eV, with no spin–orbit coupling, zero-point energy or entropy. The periodic cell has 252 sites and one guest for every 1.27 nm² of the boundary, 11.3 Å from its images. Its size is fixed, and its second boundary, whose atoms are held, is 12.5 Å away. The learned potential PET-MAD proposed forms at the boundary from 55 starts. r²SCAN relaxed 6 of those forms, mostly the likeliest to be lowest. The perfect crystal, in a cell of 96 sites, was searched likewise. Throughout, the perfect crystal included, the guest replaces one Si atom. It may prefer another sort of site, which isn't compared here. A guest beside a vacancy wasn't tried, and a large one may lie lower there. Relaxations ran to 0.015 eV/Å, looser than the program's default, on 4 k-points with a Gaussian smearing of 0.25 eV. Each energy is a single point on 20 k-points, at a smearing of 0.15 eV, with a search for lower electronic states, extrapolated to no smearing. In those the program solves a few k-points and interpolates to the rest, which isn't its default, and the search's trials take a coarser mesh. The other cells' meshes are about as dense. The other methods are such single points on r²SCAN's lowest structures, scaled to their own volume of CoSi2: PBEsol (390 eV, lengths × 0.9993) and RPBE (390 eV, lengths × 1.0144). Neighbours are an element's atoms up to 1.25 times as far as its nearest. A segregation energy is a form's energy less that of the guest's lowest form in the perfect crystal, so a negative one means that the boundary binds it. The perfect crystal's lowest form was also relaxed in r²SCAN in a cell of 324 sites. That changes its lowest energy by -0.10 eV in r²SCAN, and the segregation energies count from there. PBEsol and RPBE take r²SCAN's change. Whether the guest would dissolve or precipitate isn't tested.", "known_errors": "In our tests on 6 cases in conducting compounds, twice the area moved the lowest segregation energy by 0.03 eV on average (3% of the mean size, and at most 0.05 eV), and the change in the work of separation by 0.02 eV on average (2% of the mean size, and at most 0.03 eV). Harder searches on other potentials found a form over 0.05 eV lower, in the bulk or at the boundary, in 1 of 20 random cases, and on the faces in 1 of 20. The wider cells were of NiAl, RuAl and TiN, the searches were in those, ZrN and TaN, and neither had a silicide or an antisite. ", "lab_check": "Too few measurements could be compared to pass or fail our segregation energies in conducting compounds. Against the only one, a loosely measured free energy in NiAl, r²SCAN bound the guest too strongly, by 438% of the measured size.", "clean_boundary": {"method": "r²SCAN", "crystal": "fluorite", "sigma": 9, "disorientation_deg": 38.94, "energy_J_m2": 0.974, "excess_volume_A": 0.09, "work_of_separation_J_m2": 2.75, "roomiest_hole_radius_A": 2.41, "roomiest_hole_radius_in_the_bulk_A": 2.3, "repeat_in_coincidence_cells": 1, "found_by": "A search of 718 trials on interatomic potentials, ranked by the learned PET-MAD, varied the grains' slide, the boundary's number of atoms and its repeat, at the crystal's composition. r²SCAN relaxed the lowest candidates, and this is the lowest of those that ended soundly, or the simplest that ties with it. Another form lies within 3% of its energy."}, "in_the_perfect_crystal": [{"form": "in place of Si", "r²SCAN": {"site_without_the_guest": {"neighbours": "4 Co at a mean 2.30 Å and 6 Si at a mean 2.66 Å", "Voronoi_volume_A3": 13.5}, "guest_to_neighbours_A": {"Co": [2.25, 2.26, 2.26, 2.26], "Si": [2.79, 2.79, 2.79, 2.8, 2.8, 2.8]}, "guest_Voronoi_volume_A3": 14.3, "largest_move_of_the_host_A": 0.14, "guest_Bader_charge_e": -0.56}}], "at_the_boundary": [{"form": "in place of Si, 0.2 Å from the plane", "such_places_per_nm2": 4.72, "r²SCAN": {"site_without_the_guest": {"neighbours": "3 Co at a mean 2.24 Å and 4 Si at a mean 2.53 Å", "Voronoi_volume_A3": 14.2}, "guest_to_neighbours_A": {"Co": [2.16, 2.24, 2.24], "Si": [2.31, 2.78, 2.78]}, "guest_Voronoi_volume_A3": 15.3, "largest_move_of_the_host_A": 0.21, "guest_Bader_charge_e": -0.68, "segregation_energy_eV": -1.01}}, {"form": "in place of Si, 2.0 Å from the plane", "such_places_per_nm2": 4.72, "r²SCAN": {"site_without_the_guest": {"neighbours": "3 Co at a mean 2.24 Å and 5 Si at a mean 2.55 Å", "Voronoi_volume_A3": 13.9}, "guest_to_neighbours_A": {"Co": [2.19, 2.25, 2.25], "Si": [2.36, 2.76, 2.79, 2.8, 2.86]}, "guest_Voronoi_volume_A3": 15.5, "largest_move_of_the_host_A": 0.21, "guest_Bader_charge_e": -0.7, "segregation_energy_eV": -0.83}}, {"form": "in place of Si, 0.8 Å from the plane (the roomiest site)", "such_places_per_nm2": 4.72, "r²SCAN": {"site_without_the_guest": {"neighbours": "4 Co at a mean 2.36 Å and 6 Si at a mean 2.69 Å", "Voronoi_volume_A3": 14.7}, "guest_to_neighbours_A": {"Co": [2.26, 2.26, 2.28, 2.65], "Si": [2.77, 2.79, 2.85, 2.85, 2.88, 2.88, 3.24]}, "guest_Voronoi_volume_A3": 15.9, "largest_move_of_the_host_A": 0.2, "guest_Bader_charge_e": -0.52, "segregation_energy_eV": -0.48}}, {"form": "in place of Si, 2.8 Å from the plane", "such_places_per_nm2": 4.72, "r²SCAN": {"site_without_the_guest": {"neighbours": "4 Co at a mean 2.27 Å and 6 Si at a mean 2.69 Å", "Voronoi_volume_A3": 13.5}, "guest_to_neighbours_A": {"Co": [2.15, 2.23, 2.23, 2.23], "Si": [2.75, 2.79, 2.79, 2.8, 2.99, 2.99]}, "guest_Voronoi_volume_A3": 14.1, "largest_move_of_the_host_A": 0.21, "guest_Bader_charge_e": -0.56, "segregation_energy_eV": -0.2}}, {"form": "in place of Si, 1.1 Å from the plane (the tightest site)", "such_places_per_nm2": 4.72, "r²SCAN": {"site_without_the_guest": {"neighbours": "4 Co at a mean 2.22 Å and 5 Si at a mean 2.61 Å", "Voronoi_volume_A3": 12.9}, "guest_to_neighbours_A": {"Co": [2.11, 2.16, 2.16, 2.19], "Si": [2.71, 2.73, 2.73, 2.88, 2.89]}, "guest_Voronoi_volume_A3": 13.5, "largest_move_of_the_host_A": 0.2, "guest_Bader_charge_e": -0.62, "segregation_energy_eV": -0.05}}, {"form": "in place of Si, 2.7 Å from the plane", "such_places_per_nm2": 4.72, "r²SCAN": {"site_without_the_guest": {"neighbours": "4 Co at a mean 2.32 Å and 6 Si at a mean 2.62 Å", "Voronoi_volume_A3": 13.1}, "guest_to_neighbours_A": {"Co": [2.22, 2.25, 2.33, 2.33], "Si": [2.73, 2.74, 2.79, 2.79, 2.79, 2.81, 3.39]}, "guest_Voronoi_volume_A3": 14.0, "largest_move_of_the_host_A": 0.18, "guest_Bader_charge_e": -0.57, "segregation_energy_eV": 0.02}}], "lowest_form": {"segregation_energy_eV": {"r²SCAN": -1.01, "PBEsol": -0.82, "RPBE": -0.8}, "agreement": "The methods agree on the sign. In r²SCAN, PBEsol and RPBE the boundary binds the guest. They span 0.21 eV, or 21% of the largest."}, "cohesion": {"method": "The cell is parted at the weakest cut that was found for the clean boundary (others may be as weak) by 13 Å of vacuum, with a dipole correction, and relaxed. The change in the work of separation is the guest's energy on the faces less that in its lowest form at the boundary (Rice and Wang's measure), so a positive one strengthens it and a negative one embrittles it. This is ideal brittle parting, with no plasticity, and it matters only as far as the guest gathers there. r²SCAN relaxed 3 of the potential's forms on the faces.", "lab_check": "Too few measurements could be compared to pass or fail our changes to cohesion in conducting compounds. r²SCAN had the right sign for 0 of 2 guests that mechanical tests find to strengthen NiAl's boundaries, or for 2 of 2 with the guest left where the cut finds it. No other compound was checked.", "with_the_guest_in_its_lowest_form_on_or_just_under_either_face": {"form": "in place of Si, 0.8 Å beyond the outermost plane of a face that ends in Co and Si", "r²SCAN": {"site_without_the_guest": {"neighbours": "3 Co at a mean 2.28 Å and 3 Si at a mean 2.57 Å"}, "guest_off_that_site_A": 0.79, "guest_to_neighbours_A": {"Co": [2.42, 2.43, 2.43], "Si": [3.17, 3.17, 3.24, 3.85, 3.85, 3.86, 3.86]}, "largest_move_of_the_host_A": 0.25, "guest_Bader_charge_e": -0.55, "change_in_work_function_eV": -0.04, "segregation_energy_eV": -3.72}, "change_in_work_of_separation_eV_per_guest": {"r²SCAN": -2.71, "PBEsol": -2.39, "RPBE": -2.62}, "at_this_coverage": {"r²SCAN": {"J_m2": -0.34, "percent_of_the_clean_work": -12.4}}, "agreement": "The methods agree on the sign. In r²SCAN, PBEsol and RPBE it lowers the work of separation of the boundary. They span 0.32 eV, or 12% of the largest."}, "with_the_guest_left_where_that_cut_finds_it": "the same form"}, "structure": {"about": "The lowest form at the boundary, relaxed in r²SCAN, in Å, from the guest outwards. The boundary is normal to z.", "cell": [[11.276, 0.0, 0.0], [0.0, 11.276, 0.0], [0.0, 0.0, 24.979]], "atoms": "Cl 0.00 0.00 0.00; Co 0.00 -1.75 -1.26; Co -1.82 1.23 -0.43; Co 1.82 1.23 -0.43; Si 0.00 -0.43 2.27; Si -1.98 -0.60 -1.86; Si 1.98 -0.60 -1.86; Si 0.00 2.82 -0.65; Co -1.91 0.74 2.43; Co 1.92 0.74 2.43; Si 0.01 -3.06 0.95; Si -1.87 2.68 1.23; Si 1.88 2.68 1.23; Si 0.00 2.00 2.89; Si -1.87 -2.94 -0.95; Si 1.87 -2.94 -0.96; Si 0.00 -1.17 -3.52; Si 1.87 1.90 -2.59; Si -1.87 1.90 -2.59; Si -3.76 0.09 -0.10; Si 3.76 0.09 -0.10; Co 0.00 -2.41 3.18; Co 0.01 3.85 1.50; Co 0.00 3.15 -2.95; Si -3.74 -0.54 2.16; Si 3.75 -0.54 2.16; Si -1.90 -1.19 3.74; Si 1.90 -1.19 3.74; Co -3.77 -1.82 -1.26; Co 3.78 -1.82 -1.26; Co -1.89 0.05 -3.98; Co 1.88 0.05 -3.98; Si 0.00 -3.64 -2.60; Si -3.71 2.57 -0.68; Si 3.71 2.57 -0.68; Si 0.00 1.31 -4.38; Co -1.88 -4.34 0.70; Co 1.90 -4.34 0.70; Si -3.75 -2.97 0.92; Si 3.76 -2.97 0.92; Si -1.87 -3.69 2.85; Si 1.88 -3.69 2.85; Si -3.79 2.00 2.88; Si 3.79 2.00 2.88; Si 1.89 1.33 4.64; Si -1.89 1.33 4.64; Si -3.78 -1.20 -3.52; Si 3.78 -1.20 -3.53; Si 0.00 5.07 -1.90; Co -3.75 -2.45 3.22; Si 0.01 -5.51 0.35; Co 3.76 -2.45 3.22; Co -3.75 3.84 1.46; Co 3.76 3.84 1.46; Co -1.88 -4.96 -2.01; Co 1.87 -4.96 -2.01; Co 0.00 2.58 5.06; Co 0.00 -3.09 -4.77; Co 3.74 3.14 -2.96; Co -3.75 3.15 -2.96; Si -1.88 5.08 2.00; Si 0.00 -1.83 5.48; Si 1.89 5.08 2.00; Co -5.64 1.28 -0.45; Si 0.00 4.47 3.76; Si 3.76 -3.70 -2.61; Si -3.77 -3.70 -2.61; Si 1.88 -1.85 -5.28; Si -1.89 -1.85 -5.28; Si 1.88 4.43 -3.44; Si -1.88 4.43 -3.44; Si 3.76 1.31 -4.38; Si -3.77 1.31 -4.38; Si -5.64 -0.57 -1.76; Co -5.64 0.70 2.27; Co 1.88 -0.58 5.92; Co -1.89 -0.58 5.92; Si 0.00 -4.29 4.61; Si -5.63 2.70 1.19; Si 0.00 0.68 6.36; Si 1.88 -4.35 -4.30; Si -1.88 -4.35 -4.30; Si -5.64 -2.96 -0.96; Si -0.01 3.78 -5.22; Si 1.88 0.69 -6.16; Si -1.89 0.69 -6.16; Si -5.64 1.91 -2.60; Si 3.74 5.02 -1.85; Si -3.74 5.02 -1.85; Si -3.77 -5.49 0.37; Si 3.79 -5.49 0.37; Co 3.77 2.58 5.05; Co -3.78 2.58 5.05; Co 3.76 -3.12 -4.77; Co -3.77 -3.12 -4.77; Si -5.64 -1.18 3.70; Co -0.01 1.94 -6.60; Co 5.64 0.05 -3.95; Si 3.76 -1.84 5.49; Si -3.76 -1.84 5.49; Si -3.75 4.47 3.74; Si 3.76 4.47 3.74; Si 1.88 3.84 5.53; Si -1.89 3.84 5.53; Co -5.63 -4.31 0.74; Co -1.88 -5.57 4.19; Co 1.88 -5.57 4.19; Si -5.63 -3.69 2.88; Si -3.76 -4.31 4.63; Si 3.76 -4.31 4.63; Si -5.64 1.31 4.57; Si -0.01 -2.44 -6.98; Si 3.76 0.69 6.36; Si -3.77 0.69 6.36; Si 3.75 3.78 -5.21; Si -3.76 3.78 -5.21; Co 0.00 -3.69 6.84; Co 1.87 5.04 -5.63; Co 5.64 -5.01 -1.96; Co -1.88 5.04 -5.63; Co 1.87 -1.19 -7.48; Co -1.89 -1.19 -7.48; Co 3.75 1.94 -6.60; Co -3.77 1.94 -6.60; Si -5.63 5.08 2.00; Si -0.01 -4.97 -6.09; Si 1.88 -2.43 7.28; Si -1.89 -2.43 7.28; Si 1.88 3.20 -7.01; Si -1.89 3.20 -7.01; Si 5.64 4.41 -3.43; Si 5.63 -1.85 -5.28; Si -0.01 3.22 7.27; Si -0.01 0.06 -7.95; Co 5.64 -0.58 5.90; Si 1.88 -4.94 6.39; Si -1.88 -4.94 6.39; Si 3.75 -2.45 -6.98; Si -3.77 -2.45 -6.98; Si 5.64 -4.37 -4.28; Si 1.87 0.05 8.14; Si -1.89 0.05 8.14; Si 5.63 0.68 -6.15; Co 3.76 -3.69 6.86; Co -3.76 -3.69 6.86; Co -0.01 1.32 8.55; Si 3.75 -4.99 -6.10; Si -3.77 -4.99 -6.10; Si 3.76 3.21 7.26; Si 5.64 3.84 5.54; Si -3.77 3.21 7.26; Si 3.75 0.07 -7.95; Si -3.77 0.07 -7.95; Co -5.64 -5.58 4.19; Co 1.87 4.47 7.75; Co -1.89 4.47 7.75; Si -0.01 2.55 -8.79; Co -0.01 -4.33 -8.28; Co 5.63 5.03 -5.62; Co 3.75 1.32 8.55; Co 5.63 -1.18 -7.48; Co -3.77 1.32 8.55; Si 1.87 -3.10 -8.75; Si -1.89 -3.10 -8.75; Si 5.63 -2.42 7.27; Si 5.63 3.20 -7.00; Si 1.87 2.55 9.01; Si -0.01 -3.08 9.04; Si -1.89 2.55 9.01; Si 1.87 -5.60 -7.86; Si -1.89 -5.60 -7.86; Si 1.87 -0.61 -9.65; Si -1.89 -0.61 -9.65; Si 5.63 -4.95 6.40; Co 1.87 -1.82 9.52; Co -1.89 -1.82 9.52; Si 5.63 0.05 8.12; Si 3.75 2.55 -8.79; Si -0.01 -0.57 9.88; Si -3.77 2.55 -8.79; Si -0.01 -5.55 8.21; Co 3.75 -4.34 -8.29; Co -3.77 -4.34 -8.29; Co 1.87 3.82 -9.25; Co -1.89 3.82 -9.25; Si 3.75 -3.08 9.05; Si -3.77 -3.08 9.05; Co -0.01 0.69 -10.25; Co 5.63 4.48 7.75; Si 3.75 -0.57 9.88; Si -3.77 -0.57 9.88; Si 3.75 -5.56 8.22; Si -3.77 -5.56 8.22; Si 1.87 1.95 -10.36; Si -1.89 1.95 -10.36; Si 5.63 -3.10 -8.74; Si -0.01 5.06 -9.61; Si -0.01 1.91 10.75; Si 5.63 2.55 9.01; Co 3.75 0.69 -10.26; Co -3.77 0.69 -10.26; Si -0.01 -3.73 -10.48; Si 5.63 -5.60 -7.85; Si 5.63 -0.61 -9.65; Co 5.63 -1.82 9.51; Si 1.87 5.03 9.91; Si -1.89 5.03 9.91; Si -0.01 -1.35 -11.28; Si 1.87 -3.69 10.63; Si -1.89 -3.69 10.63; Co 1.87 -2.50 -11.00; Co -1.89 -2.50 -11.00; Co 5.63 3.82 -9.25; Si 3.75 5.06 -9.61; Si -3.77 5.06 -9.61; Si 3.75 1.91 10.75; Si -3.77 1.91 10.75; Co -0.01 -4.95 10.52; Si 3.75 -3.73 -10.48; Si -3.77 -3.73 -10.48; Co 1.87 3.14 11.27; Co -1.89 3.14 11.27; Si 5.63 1.95 -10.36; Si 3.75 -1.35 -11.28; Si -3.77 -1.35 -11.28; Si 1.87 -1.30 11.81; Co -0.01 0.03 12.03; Si -1.89 -1.30 11.81; Co 3.75 -4.95 10.53; Co -3.77 -4.95 10.52; Si -0.01 4.29 11.55; Si 5.63 5.04 9.92; Si 1.87 4.34 -11.54; Si -1.89 4.34 -11.54; Si 1.87 1.21 12.38; Si 5.63 -3.69 10.63; Si -1.89 1.21 12.38; Co 3.75 0.03 12.03; Co -3.77 0.03 12.03; Co 5.63 -2.50 -11.00; Si 3.75 4.29 11.55; Si -3.77 4.29 11.55; Co 5.63 3.14 11.27; Co -0.01 -5.60 -11.76; Si 1.87 -4.43 -12.11; Si -1.89 -4.43 -12.11; Si 5.63 -1.30 11.81; Si 5.63 4.34 -11.54; Co 3.75 -5.60 -11.76; Co -3.77 -5.60 -11.76; Si 5.63 1.21 12.38; Si 5.63 -4.43 -12.11"}, "run_times": ["relaxations with the learned potential PET-MAD, which propose the guest's sites, 3 runs (96 to 252 atoms): 51 to 781 s each on 16 vCPUs (AMD EPYC).", "r²SCAN relaxation, 3 runs (96 atoms): 60 to 90 s each on 8 vCPUs (AMD EPYC).", "r²SCAN single point, with a search for lower electronic states, in the DFT code, 4 runs (96 atoms): 323 to 506 s each on 8 vCPUs (AMD EPYC).", "PBEsol stresses of the perfect crystal, for its lattice, in the DFT code (3 atoms): 6 s on 16 vCPUs (AMD EPYC).", "PBEsol single point, with a search for lower electronic states, in the DFT code, 2 runs (96 atoms): 156 to 176 s each on 8 vCPUs (AMD EPYC).", "RPBE stresses of the perfect crystal, for its lattice, in the DFT code (3 atoms): 6 s on 16 vCPUs (AMD EPYC).", "RPBE single point, with a search for lower electronic states, in the DFT code, 2 runs (96 atoms): 163 to 203 s each on 8 vCPUs (AMD EPYC).", "r²SCAN relaxation, 9 runs (252 atoms): 13 to 21 s each on one H200.", "r²SCAN single point, with a search for lower electronic states, in the DFT code, 9 runs (252 atoms): 60 to 123 s each on one H200.", "PBEsol single point, with a search for lower electronic states, in the DFT code, 4 runs (252 atoms): 31 to 49 s each on one H200.", "RPBE single point, with a search for lower electronic states, in the DFT code, 4 runs (252 atoms): 36 to 48 s each on one H200.", "r²SCAN relaxation, 4 runs (252 atoms): 367 to 1,257 s each on 16 vCPUs (AMD EPYC).", "r²SCAN relaxation (324 atoms): 14 s on one H100.", "r²SCAN single point, with a search for lower electronic states, in the DFT code, 2 runs (324 atoms): 81 to 93 s each on one H100."]}